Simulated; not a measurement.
{"formula": "Mo4O11", "space_group": "P1", "property": "Bader charges", "method": {"name": "r²SCAN+U (U = 2.7 eV on Mo), with Bader's analysis of the density", "program": "our DFT code", "known_error": "In our tests on over 100 crystals, our DFT code's and VASP's mean charges of an element differed by 0.01 e in the median, and by about 0.3 e at most, in perchlorates, where our DFT code's match a calculation with all the electrons."}, "notes": ["Sites are numbered by element in the order of the structure's list, and are given only where an element's atoms differ by 0.05 e or more.", "A Bader charge is not an oxidation state: in a salt it's usually smaller, and in an alloy it also counts how the atoms share the space.", "Our own script averages the atoms' charges, and gives any maximum of the density on a bond between two like atoms of a non-metal or metalloid to those atoms.", "The remaining notes are on the crystal's structure and ground state.", "The gap in r²SCAN+U may be too narrow, but a U on Mo or W can also open a gap in a crystal that is really a metal.", "r²SCAN+U can choose the wrong magnetic order, or give one to a crystal that really has none.", "With a U, an order of the d orbitals can distort a crystal far more than it really does."], "structure": {"cell": {"a": 5.533, "b": 6.814, "c": 12.38, "alpha": 86.45, "beta": 89.72, "gamma": 89.97}, "sites": [["Mo", "1a", 0, 0, 0], ["Mo", "1a", 0.0015, 0.314, 0.239], ["Mo", "1a", 0.0042, 0.6648, 0.7669], ["Mo", "1a", 0.0079, 0.3344, 0.5328], ["Mo", "1a", 0.5015, 0.3453, 0.8849], ["Mo", "1a", 0.5056, 0.6614, 0.1246], ["Mo", "1a", 0.5082, 0.0005, 0.657], ["Mo", "1a", 0.5137, 0.6814, 0.4186], ["O", "1a", 0.0014, 0.8345, 0.8954], ["O", "1a", 0.0065, 0.1137, 0.1556], ["O", "1a", 0.0081, 0.2265, 0.3775], ["O", "1a", 0.009, 0.4999, 0.6365], ["O", "1a", 0.245, 0.1522, 0.9591], ["O", "1a", 0.249, 0.1804, 0.5743], ["O", "1a", 0.2538, 0.4628, 0.2081], ["O", "1a", 0.2574, 0.4891, 0.8332], ["O", "1a", 0.2631, 0.8107, 0.0831], ["O", "1a", 0.2643, 0.5296, 0.4487], ["O", "1a", 0.269, 0.8431, 0.7014], ["O", "1a", 0.5054, 0.769, 0.2799], ["O", "1a", 0.5059, 0.8801, 0.5032], ["O", "1a", 0.5086, 0.1673, 0.7634], ["O", "1a", 0.5118, 0.496, 0.0195], ["O", "1a", 0.7386, 0.4525, 0.2123], ["O", "1a", 0.7522, 0.152, 0.9613], ["O", "1a", 0.7528, 0.4917, 0.8297], ["O", "1a", 0.753, 0.8469, 0.6974], ["O", "1a", 0.7544, 0.1906, 0.5715], ["O", "1a", 0.7588, 0.8066, 0.0875], ["O", "1a", 0.7783, 0.5447, 0.4451]], "relaxed_in": "r²SCAN+U (U = 2.7 eV on Mo)", "starting_structure": "a calculated one from the Open Quantum Materials Database"}, "values": {"mean_charges_e": {"Mo": 2.78, "O": -1.01}, "charges_of_unlike_sites_e": {"Mo1": 2.88, "Mo2": 2.82, "Mo3": 2.39, "Mo4": 2.89, "Mo5": 2.69, "Mo6": 2.9, "Mo7": 2.86, "Mo8": 2.82, "O1": -0.99, "O2": -1.04, "O3": -1.05, "O4": -0.99, "O5": -0.99, "O6": -0.99, "O7": -1.04, "O8": -0.98, "O9": -0.97, "O10": -1.03, "O11": -0.99, "O12": -1.05, "O13": -1.04, "O14": -1.01, "O15": -1.0, "O16": -1.04, "O17": -1.01, "O18": -1.03, "O19": -1.0, "O20": -0.99, "O21": -0.99, "O22": -1.04}, "mean_basin_volumes_Å3": {"Mo": 9.9, "O": 15.9}}, "ground_state": {"method": "r²SCAN+U", "program": "our DFT code", "energy_above_hull_meV_per_atom": 4, "magnetic_order": "antiferromagnetic"}, "notes_on_the_results": {"notes": ["The basins leave out 8% of the cell, where the density is under 0.001 electrons per bohr³.", "The remaining notes are on the crystal's structure and ground state.", "The crystal's relaxation began in space group P2_1 with 30 atoms in the primitive cell, and didn't keep that symmetry."]}, "run_times": {"this_property": ["Our DFT code, r²SCAN+U single point with Bader charges (60 atoms, 60 k-points, spin-polarised): 15 min on 16 vCPUs (Intel Xeon)."]}}